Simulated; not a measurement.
{"formula": "MnFe3Ir12", "space_group": "P4/mmm", "property": "Bader charges", "method": {"name": "r²SCAN, with Bader's analysis of the density", "program": "our DFT code", "known_error": "In our tests on over 100 crystals, our DFT code's and VASP's mean charges of an element differed by 0.01 e in the median, and by about 0.3 e at most, in perchlorates, where our DFT code's match a calculation with all the electrons."}, "notes": ["Sites are numbered by element in the order of the structure's list, and are given only where an element's atoms differ by 0.05 e or more.", "A Bader charge is not an oxidation state: in a salt it's usually smaller, and in an alloy it also counts how the atoms share the space.", "Our own script averages the atoms' charges, and gives any maximum of the density on a bond between two like atoms of a non-metal or metalloid to those atoms.", "Electrons between the atoms, as in an electride, count as an atom's unless the density has a maximum there.", "The values leave out spin–orbit coupling.", "The remaining notes are on the crystal's structure and ground state.", "r²SCAN puts the magnetic metals Cr, Fe and Co too low in energy beside many of their compounds, so one that has been made can seem unstable, most of all where that element is among its competing phases.", "r²SCAN can give a metal moments that are too large, or that the real one lacks, and can choose the wrong order."], "caution": "The crystal's structure or ground state is in some doubt; see the notes after the results.", "structure": {"cell": {"a": 3.807, "c": 15.257}, "sites": [["Mn", "1a", 0, 0, 0], ["Fe", "1b", 0, 0, 0.5], ["Fe", "2g", 0, 0, 0.2504], ["Ir", "1c", 0.5, 0.5, 0], ["Ir", "1d", 0.5, 0.5, 0.5], ["Ir", "2h", 0.5, 0.5, 0.2504], ["Ir", "4i", 0, 0.5, 0.1254], ["Ir", "4i", 0, 0.5, 0.3751]], "relaxed_in": "r²SCAN", "starting_structure": "a calculated one from the Alexandria database"}, "values": {"mean_charges_e": {"Mn": 1.03, "Fe": 0.92, "Ir": -0.32}, "charges_of_unlike_sites_e": {"Ir1": -0.35, "Ir2": -0.31, "Ir3": -0.31, "Ir4": -0.32, "Ir5": -0.3}, "mean_basin_volumes_Å3": {"Mn": 8.9, "Fe": 9.0, "Ir": 15.4}}, "ground_state": {"method": "r²SCAN", "program": "our DFT code", "energy_above_hull_meV_per_atom": 27, "magnetic_order": "antiferromagnetic", "kind_of_order_is_decided_in_this_method": false}, "notes_on_the_results": {"notes": ["The remaining notes are on the crystal's structure and ground state.", "The magnetic order is undecided, since the lowest states are too close to rank with confidence.", "In its magnetic order, a distortion strains the crystal by up to 0.2%, which is averaged out in the structure that is given."]}, "run_times": {"this_property": ["Our DFT code, r²SCAN single point with Bader charges (32 atoms, 588 k-points, spin-polarised): 3.9 min on 16 vCPUs (AMD EPYC)."]}}